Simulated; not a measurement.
{"formula": "NiSn3F9", "space_group": "Cc", "property": "magnetic ground state among collinear orders", "method": {"name": "r²SCAN+U (U = 2.4 eV on Ni)", "program": "dft", "known_error": "On oxides and halides with a U in our tests, it told rightly whether a magnet has a net moment or is an antiferromagnet in 158 of 184, missed measured ordered moments by 0.3 μB on average, and gave an order to 10 of 11 that really have none. Its competing phases and elements may have used any of our builds. Put on one zero, their energies agreed within 0.13 meV per atom in nine of ten, but about one magnetic run in fifty ended in another state."}, "notes": ["The moments are spins alone, and a site's is that within a sphere whose radius is about 0.4 of its atom's shortest bond.", "A label such as Sn1 counts that element's sites, in the structure's order.", "The values with spin–orbit coupling rest on a further run, with no atom moved and the spins started along c. All the others leave it out.", "In our tests on five chlorides and bromides, the gap in r²SCAN with a U was up to 1.5 eV too narrow. We have tested no fluoride, whose gap may be several eV too narrow."], "caution": "Some of these results are doubtful; see the notes after them.", "structure": {"cell": {"a": 13.86, "b": 7.162, "c": 9.412, "beta": 114.5}, "sites": [["Ni", "4a", 0, 0.1902, 0], ["Sn", "4a", 0.0647, 0.4869, 0.2906], ["Sn", "4a", 0.2397, 0.0108, 0.3654], ["Sn", "4a", 0.3309, 0.4334, 0.7065], ["F", "4a", 0.0346, 0.2247, 0.8156], ["F", "4a", 0.0475, 0.4631, 0.0562], ["F", "4a", 0.1475, 0.1116, 0.1422], ["F", "4a", 0.1646, 0.289, 0.4285], ["F", "4a", 0.2057, 0.4023, 0.8123], ["F", "4a", 0.3178, 0.1433, 0.7377], ["F", "4a", 0.3515, 0.2169, 0.3724], ["F", "4a", 0.4395, 0.4375, 0.9404], ["F", "4a", 0.4754, 0.2879, 0.6931]], "relaxed_in": "r²SCAN+U (U = 2.4 eV on Ni)", "starting_structure": "a calculated one from the Alexandria database"}, "values": {"magnetic_order": "antiferromagnetic", "kind_of_order_is_decided_in_this_method": true, "net_moment_μB_per_formula_unit": 0.0, "site_moments_μB": {"Ni": [1.74, -1.74], "Sn1": [0.12, -0.12], "F1": [0.13, -0.13], "F4": [0.06, -0.06], "F8": [0.03, -0.03], "F9": [0.03, -0.03]}, "with_spin_orbit": {"sizes_of_spin_moments_μB": {"Ni": 1.74}}, "without_it_on_the_same_k_points": {"sizes_of_spin_moments_μB": {"Ni": 1.74}}, "list_of_orders": [{"order": "spins opposed in all of the Ni–Ni pairs at 5.44 Å, none at 6.47 Å and half at 6.62 Å", "energy_meV_per_magnetic_atom": -92}, {"order": "the ground state's order (spins opposed in all of the Ni–Ni pairs at 5.44 Å, all at 6.47 Å and all at 6.62 Å)", "energy_meV_per_magnetic_atom": -92}, {"order": "spins opposed in all of the Ni–Ni pairs at 5.44 Å, all at 6.47 Å and none at 6.62 Å", "energy_meV_per_magnetic_atom": -92}, {"order": "spins opposed in none of the Ni–Ni pairs at 5.44 Å, all at 6.47 Å and half at 6.62 Å", "energy_meV_per_magnetic_atom": -92}, {"order": "parallel spins", "energy_meV_per_magnetic_atom": 0}]}, "ground_state": {"method": "r²SCAN+U", "program": "dft", "energy_above_hull_meV_per_atom": 127}, "notes_on_the_results": {"notes": ["By their coarse meshes of k-points, the list's energies can be several meV off.", "Spins are opposed in all of the Ni–Ni pairs at 5.44 Å and in all at 6.47 Å. The spins form alternating (001) layers, 4.3 Å apart.", "No state is clearly lower than this one, of those found from 16 collinear starts. The list's distances and energies, per Ni, are from rougher runs with fewer k-points, on one structure close to the final one. With the two compared states relaxed and with the full k-points, this state lies 59 meV per Ni below parallel spins. The list leaves out further states, from −1.2 up. In the list, the state at 0 is a metal.", "By our own fit to the orders' energies, the couplings compete. So a non-collinear order, which this search leaves out, is likely to be lower."]}}